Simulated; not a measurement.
{"formula": "MnCl2", "space_group": "R-3m", "property": "relaxed structure and ground state", "method": {"name": "rVV10", "program": "VASP 6.6.1", "in_general": "The crystal is relaxed with density functional theory in VASP, a plane-wave PAW code, using rVV10, a nonlocal van der Waals functional, with spin. DFT starts from a learned potential's guess (PET-MAD or PET-OMat) where that lies near the starting structure, and from the starting structure too where the guess goes far. A few collinear magnetic orders are tried wherever a moment survives, and the relaxation keeps the starting symmetry unless such an order lowers it. All this is at 0 K, for perfectly ordered crystals, without zero-point energy, spin–orbit coupling or a Hubbard U. VASP gives the energies, forces and stresses, and our own optimiser moves the atoms and the cell, with the stress corrected for the finite cutoff.", "caveats": ["This functional's exchange is a GGA's, which makes a magnetic insulator's gap far too narrow, or closes it. In our test rev-vdW-DF2 gave NiCl₂ 1.0 eV, where HSE06 gave 4.2."]}, "notes": ["This functional's exchange is a GGA's, which makes a magnetic insulator's gap far too narrow, or closes it. In our test rev-vdW-DF2 gave NiCl₂ 1.0 eV, where HSE06 gave 4.2."], "caution": "Some of these results are doubtful; see the notes after them.", "structure": {"cell": {"a": 3.685, "c": 17.304}, "sites": [["Mn", "3a", 0, 0, 0], ["Cl", "6c", 0, 0, 0.2522]], "relaxed_in": "rVV10", "starting_structure": "a calculated one from the Alexandria database", "before_relaxation": {"space_group": "R-3m", "cell": {"a": 3.71, "c": 19.604}, "sites": [["Mn", "3a", 0, 0, 0], ["Cl", "6c", 0, 0, 0.263]]}}, "values": {"volume_Å3_per_atom": 22.62, "density_g_per_cm3": 3.08, "formation_energy_eV_per_atom": -1.226, "band_gap_eV": 1.94, "least_direct_gap_eV": 1.94, "magnetic_order": "antiferromagnetic", "net_spin_moment_μB_per_formula_unit": 0.0, "largest_atomic_spin_moment_μB": 4.33}, "notes_on_the_results": {"notes": ["Relaxed MnCl₂: space group R-3m, 3 atoms in the primitive cell, 22.62 Å³ per atom, 3.08 g/cm³", "Neighbours: Mn has 6 Cl at 2.55 Å [MnCl₆ octahedron]. Cl has 3 Mn at 2.55 Å. The shortest Mn–Mn distance is 3.69 Å.", "The strongest bonds, judged by their lengths, form layers, and the shortest contact between those is Cl–Cl at 3.65 Å.", "Formation energy: −1.226 eV per atom, from antiferromagnetic γ-Mn (space group I4/mmm, not its usual form) and Cl₂ molecules.", "Magnetism: antiferromagnetic, with no net moment. Spins are opposed in 2/3 of the Mn–Mn pairs at 3.69 Å. The spins form (110) layers 1.8 Å apart, two up and two down. The moments within atomic spheres, whose radii are about 0.4 of each atom's shortest bond and so grow with it, are Mn ±4.33, Cl ±0.04 μB.", "This is the lowest state found from ten collinear starts. On the structure relaxed from parallel spins, rougher runs with fewer k-points give the states these energies in meV per Mn, by the share of Mn–Mn pairs that are opposed: this order (2/3 at 3.71 Å, 1/3 at 6.15 Å and 1/3 at 6.42 Å), −23; 2/3 at 3.71 Å, 2/3 at 6.15 Å and 1/3 at 6.42 Å, −22; 2/3 at 3.71 Å, 1/3 at 6.15 Å and 2/3 at 6.42 Å, −21; 2/3 at 3.71 Å, 2/3 at 6.15 Å and 2/3 at 6.42 Å, −19.8; parallel, 0. With each relaxed and with the full k-points, this state lies 25 meV per Mn below parallel spins. The list leaves out further states, from −2.9 up.", "By our own fit to the orders' energies, the Mn–Mn pairs at 3.71 Å favour opposed spins, yet this order has 1/3 of them parallel. So a non-collinear order, which this search leaves out, is likely to be lower.", "This order shifts atoms by up to 0.03 Å, which is averaged out in the structure above.", "Band gap (rVV10): 1.94 eV, direct. That is in the zone of the magnetic cell, which is 4 times as large as the crystal's primitive cell and folds its bands."]}, "run_times": {"this_calculation": ["The learned potential PET-OMat, first guess at the structure, which DFT may not use (3 atoms): 12 s on 4 vCPUs (AMD EPYC).", "VASP, rVV10 single point, 14 runs (spin-polarised, light settings): from 9 s (3 atoms, 64 k-points) to 73 s (6 atoms, 64 k-points) on 16 vCPUs, summing to 8.8 min.", "The learned potential PET-OMat, finite-difference Hessian to precondition DFT's relaxation, 7 runs: from 10 s (3 atoms) to 12 s (12 atoms) on 4 vCPUs (AMD EPYC), summing to 77 s.", "VASP, rVV10 relaxation, 7 runs (spin-polarised): from 38 s (3 atoms, 108 k-points, 3 steps) to 11 min (12 atoms, 128 k-points, 3 steps) on 16 vCPUs, summing to 27 min.", "VASP, rVV10 single point with band energies (12 atoms, 128 k-points, bands at 130 k-points, spin-polarised): 9.4 min on 16 vCPUs (Intel Xeon).", "Together these used 12 vCPU-hours."]}}